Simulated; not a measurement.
{"formula": "CuAlTeSe", "space_group": "Cc", "property": "point defect", "of": {"defect": "Si on Al's site"}, "method": {"name": "r²SCAN supercell at one k-point, searched from several starting structures in PBEsol, corrected for its size, and set against HSE06's band edges", "program": "VASP 6.6.1, with our DFT code for the band edges and the permittivity, and pydefect 0.10.1 for the correction"}, "notes": ["Charges from +1 to −3 were calculated, in a supercell of 48 atoms whose images lie 10.8 Å apart. There, at one mean-value k-point, away from Γ, VASP relaxed 21 defect structures with PBEsol, and then, with r²SCAN, the best at each charge that the defect held. A relaxation stops, often at its first step in the second functional, once it is predicted to gain under 4 meV more in the first or 8 meV in the second, and that gain is counted. One that runs out of steps may have up to 50 meV left. The size correction (after Kumagai and Oba) uses a static permittivity of 9.6 to 9.9 by axis.", "The remaining notes are on the crystal's structure and ground state.", "r²SCAN puts Cu's and Ag's filled d levels too high, so such a compound's gap is typically 0.6 to 1.1 eV too narrow, and can close."], "caution": "Some of these results are doubtful; see the notes after them.", "structure": {"cell": {"a": 8.228, "b": 8.225, "c": 7.037, "beta": 124.99}, "sites": [["Cu", "4a", 0, 0.1375, 0], ["Al", "4a", 0.0245, 0.3869, 0.499], ["Te", "4a", 0.1355, 0.1218, 0.7498], ["Se", "4a", 0.1385, 0.3758, 0.2491]], "relaxed_in": "r²SCAN", "starting_structure": "a calculated one from the Open Quantum Materials Database"}, "values": {"host_band_gap_eV": 2.16, "stable_charges": [1, 0, -1], "transition_levels": [{"charges": "+1/0", "above_valence_band_eV": 1.43, "below_conduction_band_eV": 0.73}, {"charges": "0/-1", "above_valence_band_eV": 1.47, "below_conduction_band_eV": 0.69}], "formation_energy_with_fermi_level_at_valence_band_top_eV": {"+1": 0.08, "0": 1.51, "-1": 2.98, "-2": 5.48, "-3": 7.98}, "formation_energy_with_fermi_level_in_mid_gap_eV": 1.16, "growth_for_these_energies": {"favours_the_defect": "most", "chemical_potentials_from_elements_at_0_K_eV": {"Si": -0.14, "Al": -1.26}, "in_equilibrium_with": ["the phases into which the crystal would decompose, in its place", "solid CuAlSe₂ from the Materials Project", "solid CuAlTe₂ from the Materials Project", "solid Cu₄Si from our own calculations", "solid Al₂TeSe₂ (structure by analogy)", "solid Cu₃SiTe₄ from Alexandria"]}, "unpaired_electrons": {"+1": 0, "0": 1, "-1": 0}, "capture_of_a_carrier": {"charge_before": 0, "captures": "hole", "zero_phonon_line_eV": 1.43, "relaxation_energy_eV": 0.32, "mean_phonon_energy_meV": 21, "huang_rhys_factor": 14.9, "classical_barrier_to_nonradiative_capture_eV": 0.98, "emission_peak_if_radiative_eV": 1.12, "emission_width_at_300_K_eV": 0.31}}, "ground_state": {"method": "r²SCAN", "program": "our DFT code", "energy_above_hull_meV_per_atom": 16, "magnetic_order": "none"}, "notes_on_the_results": {"notes": ["Aligned by the mean electrostatic potential, HSE06's valence-band top lies 0.59 eV below r²SCAN's, and its conduction-band bottom 0.06 eV above r²SCAN's, whose gap is 1.52 eV with the supercell's settings. These values leave out spin–orbit coupling, which narrows the ground state's gap by 0.05 eV. Unless it is said below, a deep level stays put while those edges move, so its depth changes by that edge's shift.", "At a charge of +1, it has 2 Se at 2.37 Å and 2 Te at 2.56 Å, where Al had 2 Se at 2.43 Å and 2 Te at 2.62 Å. At a charge of 0, with one unpaired electron and 67% of the atoms' spin on one Si, two Se and one Te, it has 2 Se at 2.50 Å and 2 Te at 2.66 Å, where Al had 2 Se at 2.43 Å and 2 Te at 2.62 Å. At a charge of −1, it has 2 Se at 2.52 Å, 2 Cu at 2.53 to 2.86 Å and 1 Te at 2.71 Å, where Al had 2 Se at 2.43 Å and 2 Te at 2.62 Å (of which 1 Te is now 4.10 Å away), and lies 1.7 Å off the site.", "At a charge of −3 it or the atoms near it can rearrange, but the best such structure that was found misses being stable by 0.67 eV where it comes nearest: it has 1 Cu at 2.35 Å, 1 Se at 2.60 Å, 1 Al at 2.76 Å and 1 Te at 2.76 Å, where Al had 2 Se at 2.43 Å and 2 Te at 2.62 Å (of which 1 Te is now 3.29 Å away and 1 Se is now 2.87 Å away), and lies 0.7 Å off the site, and one Al atom has moved 1.1 Å towards the defect's site.", "These energies put the crystal 16 meV per atom above its competing phases of other formulas, which is within the functional's error, so it is taken as level with them, which narrows the chemical potentials' range or fixes them.", "At a charge of 0 the defect can capture a hole from the valence-band top, which frees 1.43 eV. The atoms then move, by 3.2 amu^½ Å in mass-weighted distance, and give 0.32 eV to phonons, so the emission peaks at 1.12 eV. Of that relaxation, 0.04 eV is the correction for the cell's size, mostly for the ions' polarisation beyond it. The motion and its forces are only those within the cell. By the forces that set off that motion, the phonons' mean energy is 21 meV, and so the Huang–Rhys factor is 15. That makes the band 0.19 eV wide at half its height in the cold, and 0.31 eV at 300 K. The two states' parabolas cross 0.98 eV up, which is the classical barrier to capture without light. Any error in HSE06's gap passes into these energies. Stiff modes rule the phonons' mean energy, so the Huang–Rhys factor is a lower bound. In our tests in GaN, this method's emission peaks were 0.15 to 0.9 eV too low.", "These further numbers aren't settled. At a charge of 0 the search for a trapped electron found one that is bound by 0.93 eV, but only 20% of it lies on its leading atom. The distortion that traps the electron costs 0.39 eV, so that its light would peak at 0.84 eV.", "The charge 0 is stable by only 0.02 eV, which is within this method's error, so it may not be stable at all. Only the nearest neighbours are listed, so longer bonds may be left out."], "on_the_method": {"known_error": "Twenty donors' levels were 0.15 eV from measured ones on average, but the seven deeper than 0.1 eV were 0.4 off and the worst 1.4; formation energies were 0.5 eV off for Schottky and Frenkel pairs, nearly all in halides, and a like calculation of neutral oxygen vacancies was 0.8 eV off."}}, "run_times": {"this_property": ["Our DFT code, r²SCAN single point (8 atoms, 60 k-points): 10 s on 4 vCPUs (Intel Xeon).", "Our DFT code, HSE06 single point with band energies (8 atoms, 60 k-points, bands at 3 k-points): 89 s on 16 vCPUs (Intel Xeon).", "Our DFT code, r²SCAN single point with band energies (8 atoms, 100 k-points, bands at 4 k-points): 20 s on 4 vCPUs (Intel Xeon).", "Our DFT code, r²SCAN DFPT Γ-point phonons, permittivity and Born charges with their ground state (8 atoms, 75 k-points, 320-point k-mesh for the density and further k-points of its own for the field's response): 83 s on 16 vCPUs (AMD EPYC).", "pydefect, finite-size charge corrections, 30 runs: 2 to 5 s each on 4 vCPUs (Intel Xeon), summing to 72 s.", "Its runs, timed or not, include those on the perfect crystal, and any on an element, but not those behind its hull of competing phases."]}}